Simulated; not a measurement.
{"formula": "TaO2", "space_group": "P4_2/mnm", "property": "phonon-limited electrical resistivity", "method": {"name": "An attempt at harmonic phonons and their coupling to the electrons by linear response in PBEsol, with spin–orbit coupling, and then at the Boltzmann equation, whose result our own script scales to the converged plasma energy", "program": "dft"}, "notes": ["The second relaxation has no spin–orbit coupling.", "It's in PBEsol since the DFT code's linear response in r²SCAN doesn't take spin–orbit coupling.", "The remaining notes are on the crystal's structure and ground state.", "A real form can lie above another if it is made at high pressure or temperature. DFT can also misrank two forms, as r²SCAN puts rutile above anatase, and hcp Co above bcc."], "caution": "Some of these results are doubtful; see the notes after them.", "structure": {"cell": {"a": 4.964, "c": 2.852}, "sites": [["Ta", "2a", 0, 0, 0], ["O", "4f", 0.285, 0.285, 0]], "relaxed_in": "r²SCAN", "starting_structure": "a calculated one from the Materials Project"}, "values": {"resistivity_300K_microohm_cm": null}, "ground_state": {"method": "r²SCAN", "program": "dft", "energy_above_hull_meV_per_atom": 84, "magnetic_order": "none"}, "notes_on_the_results": {"notes": ["No value is given. In PBEsol it has an imaginary harmonic phonon, of 7.2i meV at q = (0, 0, 0.4) in the reciprocal axes of the cell that is given. The crystal may distort, or be held by its atoms' own motion, or the functional may be wrong. In that phonon, Ta has 58% of the atoms' mean square displacement and O 42%. That displacement is 78% along c and 22% in the plane of a and b. Of the mean square motion between Ta and its nearest neighbours (O), 17% is along the bonds and the rest across them. The run stops at the first phonon past about 2.5i meV, so any that it hadn't reached may be more strongly imaginary. There were 2 runs, in which the phonons' mesh, the k-points and the Fermi surface's mesh stood for supercells of the following widths. At 11, 34 and 80 Å, some phonons came out imaginary between the calculated wavevectors, and λ was 2.10. The run at 14, 29 and 114 Å gave this result. The last run that gave numbers is the one at 11, 34 and 80 Å.", "The run's numbers follow all the same. They may be far off.", "The DFT code relaxed the crystal again in PBEsol, where its volume is 0.6% smaller. Linear response gave its harmonic phonons and their coupling to the electrons, with spin–orbit coupling, on a mesh that stands for a supercell 11 Å wide. The electrons' smearing of 0.4 eV, with which the phonons were calculated, can hide a weak charge-density wave.", "By the Boltzmann equation, phonons give a perfect crystal 103 μΩ cm at 300 K, as the inverse of its mean conductivity. It is 150 in the plane of a and b, and 63.2 along c.", "Carriers, in PBEsol: a plasma energy of 4.89 eV, 0.41 states per eV per atom at the Fermi level, and a root mean square speed of 0.51 × 10⁶ m/s. The plasma energy is a root mean square over directions. It is 3.22 in the plane of a and b, and 7.14 along c.", "Scattering: λ = 2.10, and λ_tr = 2.78 with each collision counted by how much it turns the current. Half of λ_tr comes from phonons under 11.5 meV. The lifetime, by Drude's formula, is 1.99 fs.", "In μΩ cm, the resistivity is 1207 λ_tr over the square of the plasma energy in eV, times 0.94 for how fully 300 K excites the phonons, and times 0.78 for the rest: the current favours the states that scatter least, and the bands change within kT of the Fermi level. With only the temperature and the phonons' excitation changed, as in Ziman's formula, it rises by 0.372% per K at 300 K, and falls to 18 μΩ cm at 77 K, where that formula errs high. Half of the resistivity at 77 K comes from phonons under 8.6 meV.", "The mean free path, weighted by the current, is 1.42 nm. That is so short that a real crystal's resistivity would begin to saturate, below this value. A square wire 8 nm wide along c, the best of three directions at right angles, would have 67.8 μΩ cm, if its walls scatter every electron diffusely. Wires in other directions may differ: in our two tests on cubic metals, they gave up to 7% more in NiAl, and about twice as much in ReO₃.", "By Drude's formula, the resistivity is scaled from the plasma energy on the Fermi surface's mesh to the converged one. The mean free path isn't scaled, and its change with the mesh isn't given. With an eighth of the points on the mesh for the Fermi surface, the resistivity comes out 2% lower, and changes by up to 3% along single directions, and the wire's differs by 1%. The full mesh's density of states is within 3% of the converged one. These numbers are from the run at 11, 34 and 80 Å. The usual correction of the interpolated phonons, from the Fermi surface's mesh, couldn't be had, so they are interpolated plainly, which can put λ a fifth or more off.", "Its λ is over 1.3, and one so large is often overstated. In our test, three compounds with one got about two to three times the λ that measurements give. The resistivity rises with λ.", "The remaining notes are on the crystal's structure and ground state.", "Another structure of this formula, in space group I4_1/a, lies 45 meV per atom below the crystal."], "on_the_method": {"known_error": "In our tests on 16 heavy metals it gave 0.6 to 1.3 times the measured resistivities, and typically 0.85 times. Those runs had passed the checks that this one failed."}}, "run_times": {"this_property": ["PBEsol single point, 2 runs (6 atoms): 4 s (128 k-points) and 6 s (1,176 k-points) on 4 vCPUs (AMD EPYC).", "PBEsol relaxation (6 atoms, 512 k-points, 5 steps): 8 s on 4 vCPUs (AMD EPYC).", "PBEsol+SOC DFPT electron–phonon coupling with its ground state, Boltzmann resistivity and Eliashberg equations (6 atoms, 432 k-points, 16-point q-mesh, 5,488-point fine k- and q-mesh): 26 min on 60 vCPUs (Intel Xeon).", "PBEsol+SOC DFPT electron–phonon coupling with its ground state, Boltzmann resistivity and Eliashberg equations, stopped early after an imaginary phonon (6 atoms, 360 k-points, 45-point q-mesh): 12 min on 60 vCPUs (Intel Xeon).", "Together these used 38 vCPU-hours."]}}